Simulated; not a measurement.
{"formula": "ScPaTe4", "space_group": "P2/m", "property": "effective masses", "method": {"name": "r²SCAN+rVV10 without spin–orbit coupling or phonons, as the bare bands' conductivity masses, averaged over each edge's carriers at 300 K", "program": "The DFT code and BoltzTraP2 26.3.1"}, "notes": ["The layers lie in the bc plane.", "A carrier's mass is the harmonic mean over directions.", "The distance to the next band is the least at one k-point, among the states within 0.1 eV of the edge.", "In reality an actinide's 5f bands are much changed by spin–orbit coupling and by correlation, which are left out, so the figures for any edge that is made of them are only a rough guide.", "Coordinates of k are in the reciprocal axes of the conventional cell.", "The remaining notes are on the crystal's structure and ground state.", "Few compounds of Pa have been made, so a missing competing phase is likelier than usual.", "Without spin–orbit coupling, a narrow gap in r²SCAN+rVV10 of a compound of Sb, Te, Hg or Tl can be too wide as well as too narrow.", "With spin–orbit coupling a gap in r²SCAN+rVV10 is usually too narrow, so it needn't be nearer the real one than the gap without."], "caution": "Some of these results are doubtful; see the notes after them.", "structure": {"cell": {"a": 6.737, "b": 4.246, "c": 7.183, "beta": 90.28}, "sites": [["Sc", "1a", 0, 0, 0], ["Pa", "1f", 0, 0.5, 0.5], ["Te", "2m", 0.2608, 0, 0.673], ["Te", "2n", 0.2501, 0.5, 0.1618]], "relaxed_in": "r²SCAN+rVV10", "starting_structure": "a calculated one from the Alexandria database"}, "values": {"electron_mass_mₑ": 8.0, "electron_masses_by_direction_mₑ": {"along b": 3.7, "at 7° from the normal to the ab plane": 12, "at 7° from a": 46}, "electron_mass_within_layers_mₑ": 5.6, "electron_density_of_states_mass_mₑ": 7.6, "effective_density_of_conduction_states_at_300_K_per_cm3": 5.3e+20, "conduction_bottom_at": "zone-boundary point k = (0.5, 0, −0.5)", "distance_to_the_next_conduction_band_eV": 0.03, "hole_mass_mₑ": 1.6, "hole_masses_by_direction_mₑ": {"at 15° from the normal to the bc plane": 1.2, "along b": 1.4, "at 15° from c": 2.6}, "hole_mass_within_layers_mₑ": 1.8, "hole_density_of_states_mass_mₑ": 2.4, "effective_density_of_valence_states_at_300_K_per_cm3": 9.1e+19, "valence_top_at": "near k = (0.04, 0, −0.38)", "distance_to_the_next_valence_band_eV": 0.23}, "ground_state": {"method": "r²SCAN+rVV10", "program": "dft", "energy_above_hull_meV_per_atom": 26, "magnetic_order": "none"}, "notes_on_the_results": {"notes": ["HSE06 puts the conduction bottom at zone-boundary point k = (0.5, 0.5, 0), so the electrons' masses may differ from these."], "on_the_method": {"known_error": "We have no test on bands as narrow as its electrons', whose masses depend strongly on the functional, and whose real carriers often hop as small polarons."}}, "run_times": {"this_property": ["r²SCAN+rVV10 single point with band energies, 2 runs (6 atoms, 120 k-points): 15 s (bands at 1 k-point) and 18 s (bands at 78 k-points) on 4 vCPUs (Intel Xeon).", "r²SCAN+rVV10 single point with band energies, 4 runs (6 atoms, 120 k-points): from 13 s (bands at 258 k-points) to 17 s (bands at 320 k-points) on 16 vCPUs (Intel Xeon), summing to 63 s.", "BoltzTraP2, band interpolation and Boltzmann transport (6 atoms, 9 bands, 580 irreducible k-points): 8 s on 4 vCPUs (AMD EPYC).", "Together these used 20 vCPU-minutes."]}}